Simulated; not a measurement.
{"formula": "Y2FeCo2", "space_group": "Immm", "property": "magnetocrystalline anisotropy and orbital moments", "method": {"name": "r²SCAN with spin–orbit coupling, in the projected form, by second variation, summed by tetrahedra", "program": "dft", "known_error": "On 20 ferromagnetic metals in our tests, given their measured structures and orders, it had the measured easy direction for 16 and the anisotropy constant within a factor of two for 10, but another order can reverse its sign. r²SCAN has no unique form for spins that can tilt. On 60 random magnets with small cells, in the DFT code but with smearing, older PAW data and coarser k-meshes, the spin–orbit part in its multicollinear form, which we trust less, differed from the projected form's by a median of 21%, and had the other sign for 6. In the projected form, second variation came within 10% of self-consistent runs for 56 of the 58 of those that had both."}, "notes": ["In the calculated order, spins are parallel out to 4.30 Å, and opposed in all of the Co–Fe pairs at 4.49 Å and in none of the Co–Co pairs at 4.69 Å. The real crystal's pattern can be another.", "The anisotropy is for 0 K, and includes the dipolar energy. We haven't tested the orbital moments against measurements.", "The remaining notes are on the crystal's structure and ground state.", "r²SCAN puts the magnetic metals Cr, Fe and Co too low in energy beside many of their compounds, so one that has been made can seem unstable, most of all where that element is among its competing phases.", "r²SCAN can give a metal moments that are too large, or that the real one lacks, and can choose the wrong order."], "structure": {"cell": {"a": 4.019, "b": 5.198, "c": 8.656}, "sites": [["Y", "4i", 0, 0, 0.2995], ["Fe", "2b", 0, 0.5, 0.5], ["Co", "4g", 0, 0.2677, 0]], "relaxed_in": "r²SCAN", "starting_structure": "a calculated one from the Alexandria database"}, "values": {"anisotropy_constant_MJ_per_m3": 1.06, "anisotropy_energy_meV_per_magnetic_atom": 0.2, "easy_axis": "c", "hard_axis": "a", "direction_is_clear_of_the_k_point_error": true, "orbital_moments_μB": {"spins along c": {"Y": -0.007, "Fe": 0.051, "Co": 0.072}, "spins along b": {"Y": -0.004, "Fe": 0.055, "Co": 0.066}}}, "ground_state": {"method": "r²SCAN", "program": "dft", "energy_above_hull_meV_per_atom": 56, "magnetic_order": "antiferromagnetic"}, "notes_on_the_results": {"notes": ["Spin–orbit coupling is added to the collinear state by second variation. In r²SCAN the spin moments within atomic spheres are Y ±0.08, Fe ±2.78, Co ±1.50 μB. The magnetic atoms are taken to be those of Fe and Co.", "The easiest direction is c. Spins along b cost 0.200 meV per magnetic atom more, and along a, the hardest, 0.209. The barrier between the first two is K = 1.06 MJ/m³, to within about 0.02 from the k-points and how they are summed.", "In meV per magnetic atom, the energy along b less that along c is made of +0.243 from spin–orbit coupling in second variation with smearing, +0.008 from removing the smearing and −0.051 from the dipolar fields between the atoms (without a sample's shape). Half the change in each element's spin–orbit energy is Y +0.015, Fe +0.043, Co +0.181. That splits what two elements cause together equally between them, and would add up to the first part if second order were exact.", "Orbital moments are means over a site's atoms, projected on orthogonalised (Löwdin) atomic orbitals, in second variation, and positive where parallel to the atom's spin.", "The dipolar part is summed over the spin density of the run without spin–orbit coupling. It leaves out each atom's field on itself, taking an atom to be all the points that lie nearest to it. With touching spheres as the atoms, it would be −0.055 meV per magnetic atom, in place of −0.051.", "In its projected form, r²SCAN sees the spin density only along the direction that is being tested, so a tilt of the spins away from that direction has no exchange field.", "The finest k-mesh has 2,520 points. The directions' energies are summed on it by tetrahedra, which have no smearing but converge more slowly with the k-mesh. The density, the spin and orbital moments and the elements' shares have a Gaussian smearing of 0.1 eV. The PAW data and the cutoff, of 561 eV, are the defaults of the DFT code."]}, "run_times": {"this_property": ["r²SCAN single point (10 atoms, 315 k-points, spin-polarised): 22 s on 4 vCPUs (Intel Xeon).", "NumPy and SciPy, dipolar sum over the spin density: 3 s on 4 vCPUs (Intel Xeon).", "r²SCAN single point with force-theorem magnetic anisotropy, continued from the converged state (10 atoms, 315 k-points, 2,520-point k-mesh for the non-self-consistent bands, spin-polarised): 5.8 min on 4 vCPUs (Intel Xeon).", "Together these used 25 vCPU-minutes."]}}